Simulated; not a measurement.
{"guest": "Mo", "face": "Co(0001)", "about": "Mo in place of Co, from the face inwards. That bears on whether it gathers at the face of a growing film of Co, or is buried in it.", "method": "Plane-wave PAW DFT in VASP 6.6.1, with its usual datasets at 450 eV. rev-vdW-DF2 made the structures, from the proposals of the learned potential PET-MAD. RPBE, BEEF-vdW and r²SCAN+rVV10 are single points on those, with all lengths scaled to each one's own lattice. The face is an ideal one, in a small cell with no other defect, and energies are electronic unless they say otherwise. The slab is Co54, 10.0 Å thick with its lowest 18 atoms held, in a cell of 0.48 nm² by 23.5 Å. Its k-mesh is 3×3 for structures and 5×5 for energies, which are extrapolated from a Gaussian smearing of 0.2 eV, and have a dipole correction. The slab is a ferromagnet in every run, and rev-vdW-DF2's nonlocal term has its form for spin. Against rev-vdW-DF2's, lengths are +1.7% in RPBE, +1.2% in BEEF-vdW, -0.2% in r²SCAN+rVV10. The guest is counted from solid Mo, and the atom that it replaces from ferromagnetic solid Co.", "search": "One Co atom was replaced in each of 3 of its planes. At each site, PET-MAD relaxed 32 starts up to 1.5 Å off the site, and DFT the lowest one or two that stayed within 2.4 Å of it and left the other atoms on theirs. Any structure in which whole planes of the film had slid was set aside, even if lower, since these values are for the unfaulted film. The guest may be lower between the atoms, on top of the face, or where a neighbour has filled the site, none of which is sought here, and nor is any barrier.", "known_errors": ["Our check against measurements, mostly quoted ones, had only lone atoms in pure metals, with no halogen and only two on a lattice site. It added the interstitials' zero-point energies. For the deepest H's energy against the enthalpy of solution in the bulk, in 14 cases (H), rev-vdW-DF2 was off by a mean 0.11 eV (24% of their mean size), and by 21% in the changes between them, which met our mark. The first figure is 42% in RPBE, 52% in BEEF-vdW and 23% in r²SCAN+rVV10. For the face's state against the deepest, beside the enthalpy of segregation, in 15 cases (C, S, Si and H), rev-vdW-DF2 was off by a mean 0.29 eV (23% of their mean size), and by 56% in the changes between them, which missed our mark. The first figure is 25% in RPBE, 25% in BEEF-vdW and 30% in r²SCAN+rVV10. Those on a lattice site were off by 0.70 eV (50%) and 0.75 eV (79%), against measurements that we had marked beforehand as weak.", "In random samples, the differences between a case's states and tops moved by a mean 0.01 eV (1% of their mean size) and at most 0.10 eV, in 174 cases, with two more k-points each way in rev-vdW-DF2. Lone atoms' formation energies then moved by a mean 0.01 eV (1% of their mean size) and at most 0.14 eV, in 171 cases. The Bader charges' grid wasn't tested.", "Our DFT code, a second code with its own datasets, differed on the energies between states and tops by a mean 0.02 eV (1% of their mean size) and at most 0.14 eV, in 122 cases, and in r²SCAN+rVV10 by a mean 0.02 eV (1% of their mean size) and at most 0.15 eV, in 122 cases. It didn't repeat the formation energies.", "On lattice sites, a larger slab moved those differences in rev-vdW-DF2 by a mean 0.11 eV (13% of their mean size) and at most 0.53 eV, in 18 cases, and the formation energies by a mean 0.09 eV (5% of their mean size) and at most 0.59 eV, in 20 cases.", "Between the atoms, a larger slab moved those differences in rev-vdW-DF2 by a mean 0.08 eV (4% of their mean size) and at most 0.37 eV, in 9 cases, and the formation energies by a mean 0.05 eV (4% of their mean size) and at most 0.20 eV, in 9 cases.", "With three times the starts, on the same potential, 1 of 119 states and 1 of 15 tops were new or over 0.05 eV lower."], "sites": [{"site_under_the_outermost_atoms_Å": 0.0, "the_guest_lies": "in the site", "formation_energy_eV": {"rev-vdW-DF2": 0.75, "RPBE": 0.89, "BEEF-vdW": 0.97, "r²SCAN+rVV10": 1.37, "range": "0.62 eV, 62% of their mean size", "signs": "agree"}, "energy_over_that_at_4.0_Å_eV": {"rev-vdW-DF2": 0.15, "RPBE": 0.19, "BEEF-vdW": 0.18, "r²SCAN+rVV10": 0.15, "range": "0.04 eV, 24% of their mean size", "signs": "agree"}, "in_rev-vdW-DF2": {"move_off_the_site_Å": 0.05, "height_over_the_clean_face's_outermost_atoms_Å": 0.05, "nearest_neighbours_Å": {"Co": [2.46, 2.46, 2.46, 2.51, 2.51, 2.51, 2.51, 2.51, 2.51]}, "bader_charge_e": 0.49, "largest_move_of_a_film_atom_Å": 0.04, "change_of_the_cell's_moment_μB": -5.2, "it_and_its_neighbours_Å": "Mo 0.00 0.00 0.05; Co 1.25 0.72 -1.95; Co 0.00 -1.44 -1.95; Co -1.25 0.72 -1.95; Co 2.51 0.00 0.01; Co 1.25 -2.17 0.00; Co 1.26 2.17 0.00; Co -1.26 -2.17 0.00; Co -1.26 2.17 0.00; Co -2.51 0.00 0.00"}}, {"site_under_the_outermost_atoms_Å": 1.9, "the_guest_lies": "in the site", "formation_energy_eV": {"rev-vdW-DF2": 0.59, "RPBE": 0.69, "BEEF-vdW": 0.77, "r²SCAN+rVV10": 1.26, "range": "0.67 eV, 81% of their mean size", "signs": "agree"}, "energy_over_that_at_4.0_Å_eV": {"rev-vdW-DF2": -0.01, "RPBE": -0.02, "BEEF-vdW": -0.02, "r²SCAN+rVV10": 0.04, "range": "0.06 eV, of values near zero", "signs": "too near zero to tell"}, "in_rev-vdW-DF2": {"move_off_the_site_Å": 0.02, "height_over_the_clean_face's_outermost_atoms_Å": -1.92, "nearest_neighbours_Å": {"Co": [2.47, 2.47, 2.47, 2.5, 2.5, 2.5, 2.5, 2.5, 2.5, 2.52, 2.52, 2.52]}, "bader_charge_e": 0.64, "largest_move_of_a_film_atom_Å": 0.08, "change_of_the_cell's_moment_μB": -5.6, "it_and_its_neighbours_Å": "Mo 0.00 0.00 -1.92; Co 0.00 1.45 0.07; Co 1.26 -0.73 0.07; Co -1.26 -0.73 0.07; Co -1.25 -2.17 -1.93; Co 1.25 -2.17 -1.93; Co 1.25 2.17 -1.93; Co -1.25 2.17 -1.93; Co -2.50 0.00 -1.93; Co 2.50 0.00 -1.93; Co -1.26 -0.73 -3.98; Co 1.26 -0.73 -3.98; Co 0.00 1.45 -3.98"}}, {"site_under_the_outermost_atoms_Å": 4.0, "the_guest_lies": "in the site", "formation_energy_eV": {"rev-vdW-DF2": 0.6, "RPBE": 0.71, "BEEF-vdW": 0.79, "r²SCAN+rVV10": 1.22, "range": "0.62 eV, 75% of their mean size", "signs": "agree"}, "in_rev-vdW-DF2": {"move_off_the_site_Å": 0.01, "height_over_the_clean_face's_outermost_atoms_Å": -3.96, "nearest_neighbours_Å": {"Co": [2.48, 2.48, 2.48, 2.5, 2.5, 2.5, 2.5, 2.5, 2.5, 2.53, 2.53, 2.53]}, "bader_charge_e": 0.61, "largest_move_of_a_film_atom_Å": 0.06, "change_of_the_cell's_moment_μB": -5.4, "it_and_its_neighbours_Å": "Mo 0.00 0.00 -3.96; Co 1.26 0.73 -5.97; Co 0.00 -1.45 -5.97; Co -1.26 0.73 -5.97; Co 2.50 0.00 -3.95; Co 1.25 -2.17 -3.95; Co -1.25 -2.17 -3.95; Co 1.26 2.17 -3.95; Co -1.26 2.17 -3.95; Co -2.50 0.00 -3.95; Co 1.26 0.73 -1.89; Co 0.00 -1.45 -1.89; Co -1.26 0.73 -1.89"}}], "run_times": ["rev-vdW-DF2 single points on a crystal at several volumes in VASP, 2 runs (1 to 2 atoms): 353 to 432 s each on 16 vCPUs (AMD EPYC).", "RPBE single points on a crystal at several volumes in VASP, 2 runs (1 to 2 atoms): 25 to 76 s each on 16 vCPUs (AMD EPYC).", "BEEF-vdW single points on a crystal at several volumes in VASP, 2 runs (1 to 2 atoms): 399 to 420 s each on 16 vCPUs (AMD EPYC).", "r²SCAN+rVV10 single points on a crystal at several volumes in VASP, 2 runs (1 to 2 atoms): 94 to 214 s each on 16 vCPUs (AMD EPYC).", "a search with the learned potential PET-MAD, 4 runs (54 atoms): 38 to 80 s each on 16 vCPUs (AMD EPYC).", "rev-vdW-DF2 relaxation of a slab in VASP, with the learned potential PET-MAD choosing the steps, 5 runs (54 atoms): 1,887 to 3,060 s each on 16 vCPUs (AMD EPYC, Intel Xeon).", "rev-vdW-DF2 single point on a slab in VASP, with Bader's charges by critic2, 4 runs (54 atoms): 1,948 to 6,872 s each on 16 vCPUs (AMD EPYC, Intel Xeon).", "RPBE, BEEF-vdW and r²SCAN+rVV10 single points on a slab in VASP, 4 runs (54 atoms): 6,785 to 9,497 s each on 16 vCPUs (AMD EPYC, Intel Xeon)."]}